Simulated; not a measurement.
{"formula": "CsMnScSe3", "space_group": "Cmcm", "property": "magnetocrystalline anisotropy and orbital moments", "method": {"name": "r²SCAN with spin–orbit coupling, in the projected form, by second variation", "program": "dft", "known_error": "On insulators with first-row d³ or high-spin d⁵ ions in our tests, it missed the measured anisotropy by up to 0.35 meV per magnetic atom. On eight of those in the DFT code, second variation missed by up to 0.13 meV, which was half of that crystal's measured value, and gave the wrong sign for one with a tiny anisotropy. r²SCAN has no unique form for spins that can tilt. On 60 random magnets with small cells, in the DFT code but with older PAW data and coarser k-meshes, the spin–orbit part in its multicollinear form, which we trust less, differed from the projected form's by a median of 21%, and had the other sign for 6. In the projected form, second variation came within 10% of self-consistent runs for 56 of the 58 of those that had both."}, "notes": ["In the calculated order, spins are opposed in all of the Mn–Mn pairs at 4.00 Å and in none at 5.44 Å. The real crystal's pattern can be another.", "The anisotropy is for 0 K, and includes the dipolar energy. We haven't tested the orbital moments against measurements.", "The remaining notes are on the crystal's structure and ground state.", "Without a U, the gap in r²SCAN+rVV10 of a compound with moments on an open d shell can be several times too narrow.", "r²SCAN+rVV10 can choose the wrong magnetic order, or give one to a crystal that really has none."], "caution": "Some of these results are doubtful; see the notes after them.", "structure": {"cell": {"a": 4.002, "b": 15.861, "c": 10.575}, "sites": [["Cs", "4c", 0, 0.2581, 0.25], ["Mn", "4c", 0, 0.5398, 0.25], ["Sc", "4a", 0, 0, 0], ["Se", "4c", 0, 0.9457, 0.25], ["Se", "8f", 0, 0.3855, 0.5465]], "relaxed_in": "r²SCAN+rVV10", "starting_structure": "a calculated one, made by putting other elements into a structure from the Materials Project or the Crystallography Open Database and relaxing it with the learned potential PET-OMat"}, "values": {"anisotropy_constant_MJ_per_m3": 0.16, "anisotropy_energy_meV_per_magnetic_atom": 0.17, "easy_axis": "[0.04 1 0]", "hard_axis": "c", "direction_is_clear_of_the_known_error": false, "orbital_moments_μB": {"spins along [0.04 1 0]": {"Mn": 0.021}, "spins along [1 0 0]": {"Mn": 0.019}}}, "ground_state": {"method": "r²SCAN+rVV10", "program": "dft", "energy_above_hull_meV_per_atom": 10, "magnetic_order": "antiferromagnetic"}, "notes_on_the_results": {"notes": ["Spin–orbit coupling is added to the collinear state by second variation. In r²SCAN the spin moments within atomic spheres are Mn ±4.06 μB. Without spin–orbit coupling, and on a rough k-mesh, the gap is about 1.8 eV.", "The easiest direction comes out as [0.04 1 0]. Spins along [1 0 0] cost 0.166 meV per magnetic atom more, and along c, the hardest, 0.316. The barrier between the first two is K = 0.159 MJ/m³. In our tests on insulators semilocal functionals have missed by as much as this K, so which direction is easiest is in some doubt. The order has less symmetry than the crystal, and this is for the domain whose spins are reversed by the shortest step along [1 −1 0] and kept by that along [110].", "In meV per magnetic atom, the energy along [1 0 0] less that along [0.04 1 0] is made of +0.116 from spin–orbit coupling in second variation and +0.050 from the dipolar fields between the atoms (without a sample's shape). Half the change in each element's spin–orbit energy is Cs +0.002, Mn +0.052, Sc +0.002, Se +0.059. That splits what two elements cause together equally between them, and would add up to the first part if second order were exact.", "Orbital moments are means over a site's atoms, projected on orthogonalised (Löwdin) atomic orbitals, in second variation, and positive where parallel to the atom's spin.", "The dipolar part is summed over the spin density of the run without spin–orbit coupling. It leaves out each atom's field on itself, taking an atom to be all the points that lie nearest to it. With touching spheres as the atoms, it would be +0.051 meV per magnetic atom, in place of +0.050.", "In its projected form, r²SCAN sees the spin density only along the direction that is being tested, so a tilt of the spins away from that direction has no exchange field.", "The finest k-mesh has 160 points, with a smearing of 0.05 eV. The directions are compared by their free energies at that smearing. The PAW data and the cutoff, of 528 eV, are the defaults of the DFT code."]}, "run_times": {"this_property": ["r²SCAN single point (24 atoms, 20 k-points, spin-polarised): 30 s on 8 vCPUs (Intel Xeon).", "NumPy and SciPy, dipolar sum over the spin density: 19 s on 8 vCPUs (Intel Xeon).", "r²SCAN single point with force-theorem magnetic anisotropy, continued from the converged state, 2 runs (24 atoms, 20 k-points, spin-polarised): 1.8 min and 5.4 min (160-point k-mesh for the non-self-consistent bands) on 8 vCPUs (Intel Xeon).", "Together these used 64 vCPU-minutes."]}}